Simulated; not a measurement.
{"formula": "MnPdO4", "space_group": "C2/m", "property": "dielectric response", "method": {"name": "r²SCAN+U+rVV10 (U = 1.7 eV on Mn) finite displacements for the vibrations and the Born charges, by forces and Berry phases, and HSE06 perturbation theory for the electronic permittivity, at 0 K, in its magnetic order", "program": "dft", "known_error": "In our tests of this method on magnetic insulators in which HSE06 gave a value, most of them with a U, the electronic permittivity was typically 5% from the measured one (12 crystals, whose mean errors reached 10%), and the static one typically 7% (15, many measured at room temperature, whose mean errors reached 21%), but no tested crystal was made of layers or chains."}, "notes": ["Perturbation theory here doesn't take r²SCAN with spin, so the electronic permittivity is HSE06's, on the same structure.", "The indices and the reflectance, at normal incidence, hold well below the gap and above the vibrations, and the polarisability is by Clausius and Mossotti's relation. A single permittivity is a mean over directions, and the single index and the reflectance follow from the mean electronic permittivity. The principal indices are listed lowest first, and the birefringence is their spread.", "Tensors have x along a and y in the plane of a and b, and a Born tensor is that of the atom at its site's listed position, with a row for each direction of the field. An element's sites are numbered in the structure's order.", "The listed frequencies are harmonic, at Γ and transverse, with each degenerate set given once. Stability away from Γ wasn't calculated.", "The remaining notes are on the crystal's structure and ground state.", "In our tests on oxides, the gap in r²SCAN with a U missed measured ones by 0.5 eV on average, and was about as often too wide as too narrow.", "r²SCAN+U+rVV10 can choose the wrong magnetic order, or give one to a crystal that really has none."], "structure": {"cell": {"a": 10.031, "b": 2.944, "c": 5.13, "beta": 120.54}, "sites": [["Mn", "2a", 0, 0, 0], ["Pd", "2d", 0, 0.5, 0.5], ["O", "4i", 0.1129, 0, 0.7926], ["O", "4i", 0.3896, 0, 0.7354]], "relaxed_in": "r²SCAN+U+rVV10 (U = 1.7 eV on Mn)", "starting_structure": "a calculated one from the Alexandria database"}, "values": {"static_permittivity": 13.3, "electronic_permittivity": 7.5, "ionic_permittivity": 5.81, "refractive_index": 2.74, "principal_refractive_indices": [1.807, 3.078, 3.125], "birefringence": 1.318, "reflectance_below_the_gap": 0.216, "electronic_polarisability_Å3_per_formula_unit": 10.7, "static_permittivity_tensor": [[7.17, 0, -6.43], [0, 18.0, 0], [-6.43, 0, 14.8]], "electronic_permittivity_tensor": [[4.9, 0, -2.82], [0, 9.47, 0], [-2.82, 0, 8.13]], "born_charges_e": [{"site": "Mn", "mean": 4.38, "tensor": [[2.46, 0, -2.18], [0, 5.79, 0], [-2.23, 0, 4.89]]}, {"site": "Pd", "mean": 3.42, "tensor": [[1.76, 0, -1.68], [0, 4.48, 0], [-1.59, 0, 4.03]]}, {"site": "O1", "mean": -1.91, "tensor": [[-1.05, 0, 0.92], [0, -2.46, 0], [1.05, 0, -2.23]]}, {"site": "O2", "mean": -1.99, "tensor": [[-1.06, 0, 1.01], [0, -2.67, 0], [0.86, 0, -2.23]]}], "infrared_active_frequencies_cm-1": [198, 242, 376, 440, 495, 513, 551, 587, 604], "permittivity_that_each_adds": [0.01, 0.27, 0.08, 1.65, 1.93, 0.87, 0.92, 0.01, 0.06], "other_optical_frequencies_cm-1": [445, 467, 533, 543, 546, 595], "highest_polar_longitudinal_frequency_cm-1": 686}, "ground_state": {"method": "r²SCAN+U+rVV10", "program": "dft", "energy_above_hull_meV_per_atom": 76, "magnetic_order": "antiferromagnetic"}, "notes_on_the_results": {"notes": ["Light that passes straight through the layers has indices of 3.078 and 3.125, which differ by 0.047.", "For a field straight across the layers the static permittivity is 3.50. Of the 5.81 that the ions add to the mean permittivity, 1.93 comes from the vibration at 495 cm⁻¹ (kinetic energy 71% O and 24% Mn), 1.65 from that at 440 cm⁻¹ (79% O and 20% Mn) and 0.92 from that at 551 cm⁻¹ (80% O and 20% Pd). The lowest vibration that adds 0.1 or more is at 242 cm⁻¹ (55% Mn, 32% Pd and 13% O), and adds 0.27. The polar vibrations' mean frequency, weighted by what each adds and taken over inverse squares, is 453 cm⁻¹.", "The lowest optical vibration's kinetic energy is 44% Mn, 34% Pd and 22% O, and the highest one's 74% O and 17% Pd.", "The structure's symmetry forbids piezoelectricity.", "For comparison, the crystal was relaxed again and calculated wholly in PBEsol, with a U of 3.9 eV on Mn, without dispersion forces. Its volume there is 13.9% larger. Its gap on the k-mesh is then 1.43 eV. That gives a mean electronic permittivity of 7.49 and a static one of 11.7, with the lowest vibration at 192 cm⁻¹. That relaxation, and any run in PBEsol with phonons or Berry phases, count in this record's times, but not in its values."]}, "run_times": {"this_property": ["r²SCAN+U+rVV10 finite-difference Γ-point phonons with their ground state (12 atoms, 135 k-points, spin-polarised): 2.6 min on 16 vCPUs (AMD EPYC).", "r²SCAN+U+rVV10 single point with Berry-phase polarisation, 13 runs (12 atoms, 10×10×10 k-mesh, spin-polarised): 45 s to 1.7 min each on 16 vCPUs (AMD EPYC), summing to 16 min.", "HSE06 single point (12 atoms, 36 k-points, spin-polarised): 20 s on 16 vCPUs (AMD EPYC).", "HSE06 DFPT permittivity and Born charges with their ground state (12 atoms, 36 k-points, further k-points of its own for the field's response, spin-polarised): 5.5 min on 16 vCPUs (AMD EPYC).", "PBEsol+U single point (12 atoms, 100 k-points, spin-polarised): 11 s on 4 vCPUs (AMD EPYC).", "PBEsol+U relaxation, 3 runs (12 atoms, spin-polarised): from 9 s (80 k-points, 2 steps) to 15 s (294 k-points, 2 steps) on 16 vCPUs (AMD EPYC), summing to 36 s.", "PBEsol+U single point with band energies, 3 runs (12 atoms, 294 k-points, spin-polarised): from 12 s (bands at 40 k-points) to 18 s (bands at 133 k-points) on 16 vCPUs (AMD EPYC), summing to 43 s.", "PBEsol+U DFPT Γ-point phonons, permittivity and Born charges with their ground state (12 atoms, 120 k-points, further k-points of its own for the field's response, spin-polarised): 97 s on 16 vCPUs (AMD EPYC).", "Together these used 7.3 vCPU-hours."]}}